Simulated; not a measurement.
{"formula": "Hg3CdS4", "space_group": "Pmn2_1", "property": "point defect", "of": {"defect": "N on S's site", "site": ["S", "2a", 0, 0.8332, 0.1262]}, "method": {"name": "r²SCAN+rVV10 supercell at one k-point, searched from several starting structures in PBEsol, corrected for its size, and set against HSE06's band edges", "program": "VASP 6.6.1, with our DFT code for the band edges and the permittivity, and pydefect 0.10.1 for the correction", "known_error": "Twenty-four acceptors' levels were 0.26 eV from measured ones on average, and mostly too deep; formation energies were 0.5 eV off for Schottky and Frenkel pairs, nearly all in halides, and a like calculation of neutral oxygen vacancies was 0.8 eV off."}, "notes": ["N₂ is taken as no richer than at 1000 K and 1 bar, and all else is at 0 K."], "caution": "Some of these results are doubtful; see the notes after them.", "values": {"host_band_gap_eV": 0.89, "stable_charges": null, "transition_levels": [{"charges": "+3/+1", "above_valence_band_eV": null, "below_conduction_band_eV": null}, {"charges": "+1/-1", "above_valence_band_eV": null, "below_conduction_band_eV": null}], "formation_energy_with_fermi_level_at_valence_band_top_eV": {"+3": 2.89, "+2": 3.32, "+1": null, "-1": 4.51}, "formation_energy_with_fermi_level_in_mid_gap_eV": null, "growth_for_these_energies": {"favours_the_defect": "most", "chemical_potentials_from_elements_at_0_K_eV": {"N": -1.03, "S": -0.48}, "in_equilibrium_with": ["the phases into which the crystal would decompose, in its place", "elemental Hg", "N₂ gas at 1000 K and 1 bar", "solid HgS from the Materials Project"]}, "unpaired_electrons": {"+3": 2, "-1": 0}}, "structure": {"cell": {"a": 8.323, "b": 7.209, "c": 6.791}, "sites": [["Hg", "2a", 0, 0.1672, 0], ["Hg", "4b", 0.2497, 0.3333, 0.4999], ["Cd", "2a", 0, 0.8327, 0.4997], ["S", "2a", 0, 0.1641, 0.6231], ["S", "2a", 0, 0.8332, 0.1262], ["S", "4b", 0.2486, 0.6673, 0.6229]], "relaxed_in": "r²SCAN+rVV10", "starting_structure": "a calculated one from the Alexandria database"}, "ground_state": {"method": "r²SCAN+rVV10", "program": "our DFT code", "energy_above_hull_meV_per_atom": 36, "magnetic_order": "none"}, "notes_on_the_results": {"notes": ["Charges from +3 to −1 were calculated, in a supercell of 48 atoms whose images lie 9.9 Å apart. There, at one mean-value k-point, away from Γ, VASP relaxed 19 defect structures with PBEsol, and then, with r²SCAN+rVV10, the best at each charge that the defect held. A relaxation stops, often at its first step in the second functional, once it is predicted to gain under 4 meV more in the first or 8 meV in the second, and that gain is counted. One that runs out of steps may have up to 50 meV left. The size correction (after Kumagai and Oba) uses a static permittivity of 15.6 to 16.8 by axis, from our DFT code's perturbation theory with r²SCAN. That functional gives this crystal a direct gap of only 0.31 eV, so the permittivity is a rough one, from a coarse k-mesh that avoids the points of high symmetry. Of three sites it is on the one that is lowest at a charge of −1, by 0.01 and 0.02 eV in PBEsol. Its other charges were started only there, and on another site its levels may differ.", "Aligned by the mean electrostatic potential, HSE06's valence-band top lies 0.34 eV below r²SCAN+rVV10's, and its conduction-band bottom 0.29 eV above r²SCAN+rVV10's, whose gap is 0.26 eV with the supercell's settings. These values leave out spin–orbit coupling, which narrows the ground state's gap by 0.04 eV. Unless it is said below, a deep level stays put while those edges move, so its depth changes by that edge's shift.", "The level (+1/−1) isn't given: a further electron may well be held like the one before it, but this method can't show how deeply. The charge of −1 may not be stable at all, since the state at a charge of +1 may lie lower.", "At a charge of −1, it has 3 Hg at 2.19 Å and 1 Cd at 2.19 Å, where S had 1 Cd at 2.54 Å and 3 Hg at 2.55 Å. At a charge of +3, with two unpaired electrons and 59% of the atoms' spin on one N, it has 1 S at 1.56 Å and 1 Cd at 2.18 Å, where S had 1 Cd at 2.54 Å and 3 Hg at 2.55 Å (of which 3 Hg are now 3.11 to 5.34 Å away), and lies 2.9 Å off the site, and 5 Hg atoms have moved 0.6 to 0.8 Å away from the defect's site.", "At a charge of +1 it or the atoms near it can rearrange, but the best such structure that was found misses being stable by 0.53 eV where it comes nearest: it has 1 S at 1.66 Å, 1 Hg at 2.10 Å and 1 Cd at 2.17 Å, where S had 1 Cd at 2.54 Å and 3 Hg at 2.55 Å (of which 2 Hg are now 3.91 to 4.15 Å away), and lies 1.5 Å off the site, and one S atom has moved 1.0 Å towards the defect's site.", "These energies put the crystal 36 meV per atom above its competing phases of other formulas, so it is taken as level with them, which narrows the chemical potentials' range or fixes them.", "At a charge of +1 at least one starting structure didn't settle, or rearranged the whole cell, and is left out.", "These further numbers aren't settled. By r²SCAN+rVV10's own states, at +3, +2, +1 and −1, (+3/−1) lies 0.41 eV above the valence-band top, and (+2/+1) lies 0.02 eV inside the conduction band.", "There is only a bound on the energy at a charge of +1, so the levels on either side aren't settled, and nor is the energy in mid-gap.", "These numbers aren't settled, and are only for information. The charges that came out stable are +3 and −1. With the Fermi level at the valence-band top, the formation energy came out at 4.19 eV or less at a charge of +1. A bound isn't a run's energy, but that of the next charge with a weakly bound carrier added. Counted from the valence-band top, the runs put the level (+3/−1) at 0.41 eV. In mid-gap the formation energy came out at 4.07 eV.", "Each charge's spin was chosen at a k-point that splits degenerate levels, and in PBEsol unless another came close there, so a higher one may be the true one. At a charge of +3 it has moved so far that it is really an interstitial beside a vacancy. Only the nearest neighbours are listed, so longer bonds may be left out.", "Another form of this crystal is 1 meV per atom lower, so this one may be unstable to a distortion that this supercell can't hold.", "The remaining notes are on the crystal's structure and ground state.", "In r²SCAN+rVV10, a gap as narrow as this crystal's is often half the real one, or less."]}, "run_times": {"this_property": ["Our DFT code, r²SCAN single point, 2 runs (16 atoms): 17 s (24 k-points) and 50 s (96 k-points) on 4 vCPUs (AMD EPYC).", "Our DFT code, r²SCAN single point with band energies (16 atoms, 72 k-points, bands at 93 k-points): 28 s on 16 vCPUs (AMD EPYC).", "Our DFT code, r²SCAN single point with band energies (16 atoms, 72 k-points, bands at 4 k-points): 35 s on 4 vCPUs (AMD EPYC).", "Our DFT code, HSE06 single point (16 atoms, 54 k-points): 2.0 min on 32 vCPUs (AMD EPYC).", "Our DFT code, r²SCAN single point with band energies (16 atoms, 54 k-points, bands at 4 k-points): 30 s on 4 vCPUs (AMD EPYC).", "Our DFT code, r²SCAN DFPT permittivity and Born charges with their ground state (16 atoms, 24 k-points): 4.3 min on 16 vCPUs (AMD EPYC).", "Our DFT code, r²SCAN DFPT Γ-point phonons with their ground state (16 atoms, 24 k-points): 37 min on 16 vCPUs (AMD EPYC).", "pydefect, finite-size charge corrections, 20 runs: 2 to 3 s each on 4 vCPUs, summing to 42 s.", "Its runs, timed or not, include those on the perfect crystal, and any on an element, but not those behind its hull of competing phases."]}}